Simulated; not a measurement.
{"series": "Guests making the same hops into vacancies of amorphous Ru₇₂B₂₈, in which only the guest changes", "guest": "Ti", "host": "amorphous Ru₇₂B₂₈", "what": "One Ti atom on a site of Ru, hopping into a vacancy of that site's element beside it. A real glass needn't diffuse by vacancies, which can close up, above all when it's warm.", "method": "Plane-wave PAW DFT in our DFT code, in neutral cells at the host's own lattice, with a Gaussian smearing of 0.1 eV and no vibrational terms. r²SCAN relaxed the atoms to about 0.025 eV/Å, and ran climbing-image elastic bands to 0.06, at the one k-point (¼, ¼, ¼) and without the program's default test that a top has only one unstable direction. Its energies are single points with a search for lower electronic states, on a shifted 2×2×2 mesh, with a smooth cutoff centred on 510 eV, and are extrapolated to no smearing. PBEsol and RPBE have the same structures, scaled to the host's volume in that functional, with no relaxation or search of their own, so a very low barrier can come out negative. They start from r²SCAN's state, or for a foreign guest from V to Ni afresh, with a moment on it.", "search": "The learned potential PET-MAD-S 1.6 tried 24 random vacancies, each with up to three of its nearest like atoms. 24 stayed open at both ends of a hop with a barrier, and each took its easiest such hop. r²SCAN ran 12 of them for the host's own atom, and these are among those that it confirmed. So they aren't a fair sample of all its sites, and probably favour that atom over a guest. A guest starts from that atom's band. The potential also relaxed three bowed paths for it, and r²SCAN ran the lowest that went another way, if that was about as low. Other neighbours' hops, and the vacancy's way back round the guest, weren't tried.", "definitions": "The substitution energy is that of exchanging a host atom for the guest, with both elements as reservoirs. It and the binding count from any lower state to which the host relaxed once its atom was put back (host_settled_by_eV). A vacancy's formation energy is against its own element too. The binding is positive where the guest makes the vacancy cheaper to form. The barrier is the path's top over its start. The activation over the host's own atom is the guest's barrier, less that atom's on the same hop and less the binding. An element's reference is its crystal, relaxed in each functional: hexagonal close-packed Ti; hexagonal close-packed Ru. A rate is (kT/h) exp(−barrier/kT), with that prefactor assumed, for a guest that is already at the start. It ignores the hop back, and so is no rate of diffusion. Neighbours lie within 0.45 Å of the sum of the two covalent radii. Charges and volumes are Bader's, and are null where the program warned of unstable basins at or beside the guest, and for Be, whose charges proved erratic. Moments are Hirshfeld's, and in a host that is otherwise no magnet a small one on the cell alone may be an artefact. atoms_near lists those within 3.6 Å of the guest, by their x, y and z from it in Å. band is at the one k-point, and gives each image's distance of the guest from its start in Å, and its energy in eV. Of the other bands, an unfinished one was usually stopped as too high, so its top is no saddle, and one to no well ends under 0.05 eV below its top. band's_warnings are the program's own codes. estimated_change_at_a_relaxed_volume_eV comes from the pressures and the bulk modulus, and isn't included in any value.", "lab_check": "This missed its check. In 16 cases in Pd–Cu–Si and Fe–Ni–B glasses, changes between guests in the main method's mean activation over the host's own atom were set against those in measured activation energies of diffusion (as tabulated by Faupel et al., Rev. Mod. Phys., 2003). They were off by a mean of 0.92 eV, or 105% of their measured size, and 20 of the 45 over 0.3 eV had the right sign. No barrier, binding, substitution energy or vacancy's energy was checked by itself.", "known_errors": "Sites differ, and one guest's barriers in one host scatter by a median 60% of their mean. A missed path leaves a barrier too high. Twice as many bowed paths from another seed moved 48 barriers by a mean of 0.000 eV (0.0% of their mean size). Going from the one k-point to the mesh moved 1309 barriers of voids and vacancies by a mean of 0.05 eV (5% of their mean size), and a 3×3×3 mesh then moved 16 voids' barriers by a mean of 0.02 eV (1% of their mean size). VASP's r²SCAN, on the same structures, differed from 23 barriers by a mean of 0.005 eV (0.5% of their mean size). The test of a top's order left 13 voids' barriers unchanged, 12 of them in metallic glasses. Three more, in trial cells of nitrides, gave no comparison, as the repeat found a lower start. No larger cell was tried.", "the_host": {"cells": "3 periodic cells with no surface, chosen from four or five for a low energy and no strong Bragg peak, though so small a cell can be partly ordered or demixed. Learned potentials quenched them from the melt (NEP89, under 1 GPa, at about 10, 40 and 600 K/ps). The learned PET-MAD-S 1.6 annealed each briefly and kept whichever of 270 or more local disturbances, swaps of unlike atoms among them, lowered it, and r²SCAN relaxed it to about zero stress. Such a glass can still settle further, and a deposited film can be more porous, less pure or crystalline.", "atoms_in_a_cell": {"B": 30, "Ru": 78}, "in_r²SCAN_without_spin": {"density_g_cm3": 10.73, "one_cell's_rough_bulk_modulus_GPa": 310, "states_at_the_Fermi_level_per_eV_and_atom": 0.76, "mean_Bader_charges_e": {"B": -0.12, "Ru": 0.05}}}, "over_the_hops": {"on_Ru_sites": {"substitution_energy_eV": {"count": 4, "mean": {"r²SCAN": -1.81, "PBEsol": -1.63, "RPBE": -1.62}, "r²SCAN's_range": [-1.99, -1.65], "r²SCAN's_standard_error": 0.08, "methods'_agreement_beyond_0.05_eV": {"on_each_member's_sign": {"agree": 4, "disagree": 0}, "on_each_pair's_order": {"agree": 6, "disagree": 0}}}, "binding_to_the_vacancy_eV": {"count": 1, "mean": {"r²SCAN": 0.04, "PBEsol": -0.02, "RPBE": 0.03}, "methods'_agreement_beyond_0.05_eV": {"on_each_member's_sign": {"agree": 0, "disagree": 0, "too_close_to_tell": 1}}}, "barrier_eV": {"count": 1, "mean": {"r²SCAN": 1.16, "PBEsol": 1.08, "RPBE": 1.09}, "methods'_agreement_beyond_0.05_eV": {"on_each_member's_sign": {"agree": 1, "disagree": 0}}}, "activation_over_the_host's_own_atom_eV": {"count": 1, "mean": {"r²SCAN": -0.58, "PBEsol": -0.64, "RPBE": -0.5}, "methods'_agreement_beyond_0.05_eV": {"on_each_member's_sign": {"agree": 1, "disagree": 0}}}}}, "hops": [{"hop": 1, "cell": 1, "between_sites_of": "Ru", "no_barrier": "From both sites the guest relaxed to within 1 Å of one place, so it makes no hop between them.", "no_binding": "The guest's places with and without the vacancy are 1.1 Å apart, so the difference between two sites might count as binding.", "doubts": ["Some of these results are doubtful; see the notes after them."], "substitution_energy_eV": {"r²SCAN": -1.73, "PBEsol": -1.56, "RPBE": -1.56}, "barrier_of_the_host's_own_atom_eV": {"r²SCAN": 0.53, "PBEsol": 0.41, "RPBE": 0.45}, "vacancy's_formation_energy_with_no_guest_eV": {"r²SCAN": 1.32, "PBEsol": 1.59, "RPBE": 1.26}, "in_r²SCAN": {"with_no_vacancy": {"distance_from_the_site_Å": 0.1, "neighbours": {"B": {"count": 3, "shortest_Å": 2.26, "mean_Å": 2.34}, "Ru": {"count": 10, "shortest_Å": 2.53, "mean_Å": 2.75}}, "charge_e": 1.49, "volume_Å³": 8.5, "moment_μB": 0.0}, "at_the_start": {"neighbours": {"B": {"count": 3, "shortest_Å": 2.39, "mean_Å": 2.61}, "Ru": {"count": 12, "shortest_Å": 2.55, "mean_Å": 3.06}}, "charge_e": 1.55, "volume_Å³": 10.6, "moment_μB": 0.0, "atoms_near": "B 0.81 1.52 1.65; Ru -2.00 -1.47 -0.57; Ru -0.37 1.24 -2.22; B -1.26 2.29 -0.54; B -0.97 -2.38 1.02; Ru -0.20 -1.57 -2.43; Ru 0.86 2.81 -0.09; Ru 1.60 -0.62 2.47; Ru 2.75 1.22 0.61; B 0.77 -2.59 1.49; Ru -2.88 0.96 -0.66; Ru -2.43 -0.58 1.95; Ru -0.67 0.87 3.05; Ru 0.21 -3.27 -0.49; Ru 2.61 -2.08 0.50; Ru 2.44 1.54 -1.89"}}, "notes_on_the_results": {"doubts": ["At the start, a host atom lies over 1 Å from its place in the hop of the host's own atom."]}}, {"hop": 2, "cell": 1, "between_sites_of": "Ru", "no_barrier": "The guest hardly rests at its start, as its path rises by under 0.05 eV, on the band or in the single points.", "no_binding": "The pair falls from its start with hardly any barrier, so that is no resting place.", "substitution_energy_eV": {"r²SCAN": -1.99, "PBEsol": -1.79, "RPBE": -1.78}, "barrier_of_the_host's_own_atom_eV": {"r²SCAN": 0.56, "PBEsol": 0.57, "RPBE": 0.46}, "vacancy's_formation_energy_with_no_guest_eV": {"r²SCAN": 1.85, "PBEsol": 2.08, "RPBE": 1.79}, "in_r²SCAN": {"with_no_vacancy": {"distance_from_the_site_Å": 0.3, "neighbours": {"B": {"count": 2, "shortest_Å": 2.4, "mean_Å": 2.45}, "Ru": {"count": 11, "shortest_Å": 2.55, "mean_Å": 2.77}}, "charge_e": 1.46, "volume_Å³": 8.8, "moment_μB": 0.0}, "at_the_start": {"neighbours": {"B": {"count": 3, "shortest_Å": 2.42, "mean_Å": 2.57}, "Ru": {"count": 10, "shortest_Å": 2.49, "mean_Å": 2.84}}, "charge_e": 1.5, "volume_Å³": 9.4, "moment_μB": 0.0, "atoms_near": "B -1.12 -1.64 -1.38; B -1.64 -0.01 -1.79; Ru 2.07 1.24 -0.61; Ru 0.33 -1.20 2.16; Ru -1.74 0.81 1.84; Ru 1.24 1.43 1.87; Ru 0.35 -0.38 -2.65; Ru -1.95 1.84 -0.81; Ru -2.71 -0.85 -0.10; B 2.71 -0.28 0.87; B 2.22 -0.68 -1.90; Ru -1.08 -2.88 0.45; Ru -0.19 3.12 0.38; B 2.34 -1.83 1.76; B -0.28 0.69 3.39; Ru 0.34 2.58 -2.31"}}}, {"hop": 3, "cell": 2, "between_sites_of": "Ru", "no_barrier": "The guest hardly rests at its start, as its path rises by under 0.05 eV, on the band or in the single points.", "no_binding": "The pair falls from its start with hardly any barrier, so that is no resting place.", "substitution_energy_eV": {"r²SCAN": -1.88, "PBEsol": -1.71, "RPBE": -1.67}, "barrier_of_the_host's_own_atom_eV": {"r²SCAN": 0.37, "PBEsol": 0.34, "RPBE": 0.35}, "vacancy's_formation_energy_with_no_guest_eV": {"r²SCAN": 1.36, "PBEsol": 1.6, "RPBE": 1.32}, "in_r²SCAN": {"with_no_vacancy": {"distance_from_the_site_Å": 0.1, "neighbours": {"B": {"count": 2, "shortest_Å": 2.35, "mean_Å": 2.59}, "Ru": {"count": 11, "shortest_Å": 2.44, "mean_Å": 2.72}}, "charge_e": 1.47, "volume_Å³": 8.6, "moment_μB": 0.0}, "at_the_start": {"neighbours": {"B": {"count": 1, "shortest_Å": 2.33, "mean_Å": 2.33}, "Ru": {"count": 10, "shortest_Å": 2.5, "mean_Å": 2.77}}, "charge_e": 1.49, "volume_Å³": 9.4, "moment_μB": 0.0, "atoms_near": "B -1.91 0.88 -1.01; Ru 1.60 -0.56 1.84; Ru -0.34 -2.26 1.11; Ru 1.67 -2.00 -0.50; Ru -2.52 -0.43 0.77; Ru -0.18 2.00 -1.80; Ru 2.14 0.40 -1.66; Ru 2.11 1.79 0.47; Ru -1.66 2.19 0.63; Ru 0.43 1.79 2.32; B -2.59 -0.73 -1.34; B 0.19 0.18 -3.01; B -1.80 1.01 2.32; Ru -0.73 -0.47 3.25"}}}, {"hop": 4, "cell": 3, "between_sites_of": "Ru", "doubts": ["Some of these results are doubtful; see the notes after them."], "barrier_eV": {"r²SCAN": 1.16, "PBEsol": 1.08, "RPBE": 1.09}, "end_over_start_eV": {"r²SCAN": 0.01, "PBEsol": -0.26, "RPBE": -0.03}, "substitution_energy_eV": {"r²SCAN": -1.65, "PBEsol": -1.48, "RPBE": -1.48}, "binding_to_the_vacancy_eV": {"r²SCAN": 0.04, "PBEsol": -0.02, "RPBE": 0.03}, "activation_over_the_host's_own_atom_eV": {"r²SCAN": -0.58, "PBEsol": -0.64, "RPBE": -0.5}, "barrier_of_the_host's_own_atom_eV": {"r²SCAN": 1.7, "PBEsol": 1.74, "RPBE": 1.56}, "vacancy's_formation_energy_with_no_guest_eV": {"r²SCAN": 1.11, "PBEsol": 1.45, "RPBE": 1.13}, "log10_of_the_hop's_rate_per_s": {"100 °C": {"r²SCAN": -2.8, "PBEsol": -1.7, "RPBE": -1.8, "spread": 1.1}, "400 °C": {"r²SCAN": 4.5, "PBEsol": 5.0, "RPBE": 5.0, "spread": 0.5}}, "in_r²SCAN": {"with_no_vacancy": {"distance_from_the_site_Å": 0.2, "neighbours": {"B": {"count": 4, "shortest_Å": 2.33, "mean_Å": 2.37}, "Ru": {"count": 10, "shortest_Å": 2.48, "mean_Å": 2.74}}, "charge_e": 1.51, "volume_Å³": 8.3, "moment_μB": 0.0}, "at_the_start": {"neighbours": {"B": {"count": 3, "shortest_Å": 2.28, "mean_Å": 2.34}, "Ru": {"count": 9, "shortest_Å": 2.47, "mean_Å": 2.76}}, "charge_e": 1.51, "volume_Å³": 9.0, "moment_μB": 0.0, "atoms_near": "B -1.14 0.73 -1.83; B 1.75 1.33 0.83; B 0.04 -1.41 1.93; Ru -1.92 -0.57 1.43; Ru 0.37 2.10 -1.43; Ru 2.15 -0.70 1.31; Ru 1.31 -1.94 -1.21; Ru -0.80 -2.65 0.25; Ru -2.37 -0.97 -1.21; Ru 2.63 0.72 -1.01; Ru -0.02 2.62 1.41; Ru -0.03 0.44 3.01; B 1.67 -0.42 -2.55"}, "at_the_top": {"neighbours": {"B": {"count": 4, "shortest_Å": 2.38, "mean_Å": 2.64}, "Ru": {"count": 7, "shortest_Å": 2.39, "mean_Å": 2.75}}, "charge_e": 1.51, "volume_Å³": 10.0, "moment_μB": 0.0, "atoms_near": "B 0.22 -0.03 -2.37; Ru -1.05 -1.60 1.44; Ru 0.84 1.81 1.49; Ru 1.61 1.34 -1.43; B 2.45 0.43 0.60; B -0.57 1.59 -2.16; Ru -1.49 -1.96 -1.22; Ru -1.58 0.78 2.26; B 1.01 -2.18 1.59; Ru -0.24 3.03 -0.64; Ru 0.84 -0.47 2.98; B -2.98 1.14 0.45; Ru 2.97 -1.54 1.23"}, "moving_most_across_the_top": "the guest", "at_the_end": {"neighbours": {"B": {"count": 3, "shortest_Å": 2.32, "mean_Å": 2.36}, "Ru": {"count": 11, "shortest_Å": 2.6, "mean_Å": 2.85}}, "charge_e": 1.53, "volume_Å³": 9.1, "moment_μB": 0.0}, "jump_Å": 2.41, "neighbours_left_behind": 7, "other_atoms_that_moved_over_1_Å": [], "band": [[0.0, 0.0], [0.1, 0.08], [0.4, 0.4], [0.8, 0.84], [1.3, 1.13], [1.9, 0.7], [2.2, 0.24], [2.4, 0.18], [2.4, 0.21], [2.4, 0.26], [2.4, 0.13]], "moved_with_spin": false, "rise_in_the_cell's_pressure_from_start_to_top_GPa": 0.0, "estimated_change_at_a_relaxed_volume_eV": {"barrier": 0.0}}, "notes_on_the_results": {"doubts": ["At the start, a host atom lies over 1 Å from its place in the hop of the host's own atom."]}}], "run_times": ["r²SCAN relaxations and elastic bands in our DFT code, for a hop into a vacancy, 4 runs (107 atoms): 33 to 49 s each on one H200.", "searches for lower electronic states, and single points in r²SCAN, PBEsol and RPBE, in our DFT code, 4 runs (107 atoms): 2,518 to 3,201 s each on 16 vCPUs (AMD EPYC, Intel Xeon).", "a search for paths on the learned potential PET-MAD-S 1.6, 4 runs (107 atoms): 54 to 504 s each on 4 vCPUs (AMD EPYC, Intel Xeon).", "r²SCAN relaxations and elastic bands in our DFT code, for a hop into a vacancy, 4 runs (107 atoms): 18 to 43 s each on one H100.", "searches for lower electronic states, and single points in r²SCAN, PBEsol and RPBE, in our DFT code, 9 runs (107 to 108 atoms): 31 to 91 s each on one H100.", "r²SCAN relaxations in our DFT code, of a guest on the host's site, 4 runs (108 atoms): 325 to 587 s each on 8 vCPUs (Intel Xeon).", "r²SCAN relaxation of an element's crystal in our DFT code, 2 runs (2 atoms): 12 s each on 8 vCPUs (AMD EPYC).", "PBEsol relaxation of an element's crystal in our DFT code, 2 runs (2 atoms): 8 to 9 s each on 8 vCPUs (AMD EPYC).", "RPBE relaxation of an element's crystal in our DFT code, 2 runs (2 atoms): 8 s each on 8 vCPUs (AMD EPYC).", "searches for lower electronic states, and single points in r²SCAN, PBEsol and RPBE, in our DFT code, 2 runs (108 atoms): 33 to 41 s each on one H200."]}